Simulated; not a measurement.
{"formula": "CsAuBr3", "space_group": "I4/mmm", "property": "relaxed structure and ground state", "method": {"name": "AM05", "program": "VASP 6.6.1", "in_general": "The crystal is relaxed with density functional theory in VASP, a plane-wave PAW code, using AM05, a GGA functional, with spin. DFT starts from a learned potential's guess (PET-MAD or PET-OMat) where that lies near the starting structure, and from the starting structure too where the guess goes far. A few collinear magnetic orders are tried wherever a moment survives, and the relaxation keeps the starting symmetry unless such an order lowers it. All this is at 0 K, for perfectly ordered crystals, without zero-point energy, spin–orbit coupling, a Hubbard U or long-range dispersion forces. VASP gives the energies, forces and stresses, and our own optimiser moves the atoms and the cell, with the stress corrected for the finite cutoff."}, "values": {"volume_Å3_per_atom": 35.42, "density_g_per_cm3": 5.34, "formation_energy_eV_per_atom": -0.872, "band_gap_eV": 0.74, "least_direct_gap_eV": 0.75, "magnetic_order": "none"}, "structure": {"cell": {"a": 7.801, "c": 11.643}, "sites": [["Cs", "4d", 0, 0.5, 0.25], ["Au", "2a", 0, 0, 0], ["Au", "2b", 0, 0, 0.5], ["Br", "4e", 0, 0, 0.2079], ["Br", "8h", 0.2755, 0.2755, 0]], "relaxed_in": "AM05", "starting_structure": "a calculated one from the Materials Project", "before_relaxation": {"space_group": "I4/mmm", "cell": {"a": 7.81, "c": 11.461}, "sites": [["Cs", "4d", 0, 0.5, 0.25], ["Au", "2a", 0, 0, 0], ["Au", "2b", 0, 0, 0.5], ["Br", "4e", 0, 0, 0.2131], ["Br", "8h", 0.2746, 0.2746, 0]]}}, "notes_on_the_results": {"notes": ["Relaxed CsAuBr₃: space group I4/mmm, 10 atoms in the primitive cell, 35.42 Å³ per atom, 5.34 g/cm³", "Neighbours: Cs has 12 Br (4 at 3.93 and 8 at 4.02 Å) [CsBr₁₂ cuboctahedron]. Au1 has 6 Br (2 at 2.42 and 4 at 3.04 Å, the nearest two 180° apart). Au2 has 6 Br (4 at 2.48 and 2 at 3.40 Å) [AuBr₄ square]. Br1 has 2 Au at 2.42 and 3.40 Å (180° apart) and 4 Cs at 3.93 Å. Br2 has 2 Au at 2.48 and 3.04 Å (180° apart) and 4 Cs at 4.02 Å.", "Formation energy: −0.872 eV per atom, from bcc Cs (space group Im-3m), fcc Au (space group Fm-3m) and solid Br₂ (space group Cmce).", "Magnetism: no moments survive from a start with parallel spins.", "Band gap (AM05): 0.74 eV, indirect, from a point near k = (0.43, 0, 0.05) to a point near k = (0.49, 0, 0.08). At their nearest, the two edges' k-points lie 0.05 Å⁻¹ apart. The least direct gap is 0.75 eV, at a point near k = (0.47, 0, 0). Here k is in the reciprocal axes of the conventional cell."]}, "run_times": {"this_calculation": ["VASP, AM05 single point (10 atoms, 16 k-points, spin-polarised, light settings): 59 s on 16 vCPUs (Intel Xeon).", "The learned potential PET-OMat, finite-difference Hessian to precondition DFT's relaxation, 3 runs (10 atoms): 8 to 12 s each on 4 vCPUs, summing to 29 s.", "VASP, AM05 relaxation, 3 runs (10 atoms, 3 steps): from 76 s (3×3×3 k-mesh) to 2.2 min (75 k-points) on 16 vCPUs, summing to 4.9 min.", "VASP, AM05 single point with band energies (10 atoms, 75 k-points, bands at 116 k-points): 3.5 min on 16 vCPUs (AMD EPYC).", "Together these used 2.6 vCPU-hours."]}}